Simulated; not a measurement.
{"formula": "Bi4SeS5", "space_group": "C2/m", "property": "Seebeck coefficient against doping and temperature", "of": {"carriers": "electrons"}, "method": {"name": "Boltzmann equation at a constant relaxation time, on r²SCAN's bands with spin–orbit coupling and without rVV10", "program": "The DFT code and BoltzTraP2 26.3.1", "known_error": "In our tests on 18 doped crystals with gaps under 1 eV in r²SCAN, it missed 76 measured coefficients by 24 μV/K in the median, and nine in ten by under 100. Our checks add no k-points between the lines that a note describes, so a value can occasionally be off by several times what they show, above all where many bands cross near an edge, as in a supercell."}, "notes": ["The undoped values hang on the gap, and the coefficient above all on the assumption that electrons and holes have the same relaxation time.", "Each mass is that of one parabolic band with as many electrons and the same conductivity or Seebeck coefficient. Those are of the electrons alone, and count the undoped crystal's own among them.", "While one sign of carrier conducts, the coefficient depends on how the relaxation time changes with energy, and not on its length. The second set of values has scattering in proportion to the density of states, which in doped crystals missed measurements by more, nearly always falling short, and sometimes had the wrong sign.", "The highest power factor is sought among the dopings of 10¹⁷ to 10²¹ per cm³ that give the coefficient the carriers' own sign, and leave the Fermi level within 0.5 eV of the gap.", "Doping only moves the Fermi level in the static crystal's bands, which is crude at 10²¹ per cm³. Phonon drag and polarons are left out, and whether the crystal can be so doped or so heated isn't calculated.", "The remaining notes are on the crystal's structure and ground state.", "The ground state's two gaps alone don't show whether spin–orbit coupling has inverted the bands.", "Without spin–orbit coupling, the gap in r²SCAN+rVV10 of a compound of Pb, Bi or Po can be far wider than the real one, as it is in PbTe and Bi₂Te₃.", "With spin–orbit coupling a gap in r²SCAN+rVV10 is usually too narrow, unless the bands are inverted, so it needn't be nearer the real one than the gap without."], "caution": "Some of these results are doubtful; see the notes after them.", "values": {"net_doping_per_cm3": [1e+18, 1e+19, 1e+20, 1e+21], "seebeck_coefficient_microvolt_per_K": {"300 K": [-382, -204, -74, -19], "600 K": [-212, -231, -130, -40], "900 K": [-161, -168, -158, -60]}, "seebeck_coefficient_with_scattering_by_density_of_states_microvolt_per_K": {"300 K": [-346, -162, -27, 0], "600 K": [-239, -204, -73, -1], "900 K": [-173, -166, -106, -6]}, "seebeck_coefficient_by_axis_microvolt_per_K": {"best conducting": {"300 K": [-382, -201, -63, -18], "600 K": [-220, -227, -118, -37], "900 K": [-163, -167, -149, -56]}, "second": {"300 K": [-389, -212, -93, -20], "600 K": [-255, -261, -148, -41], "900 K": [-206, -208, -177, -63]}, "third": {"300 K": [-220, -179, -76, -38], "600 K": [349, 194, -138, -77], "900 K": [295, 271, -23, -109]}}, "conductivity_over_relaxation_time_1e18_per_ohm_m_s": {"300 K": [0.18, 1.6, 13, 66], "600 K": [1.4, 2.0, 12, 65], "900 K": [5.0, 5.4, 12, 64]}, "conductivity_over_relaxation_time_by_axis_1e18_per_ohm_m_s": {"best conducting": {"300 K": [0.37, 3.4, 24, 100], "600 K": [2.6, 4.0, 21, 100], "900 K": [9.0, 9.7, 20, 100]}, "second": {"300 K": [0.16, 1.5, 14, 90], "600 K": [1.3, 2.0, 13, 89], "900 K": [5.4, 5.9, 14, 87]}, "third": {"300 K": [0.0067, 0.05, 0.32, 4.0], "600 K": [0.14, 0.12, 0.32, 4.1], "900 K": [0.56, 0.52, 0.47, 4.2]}}, "undoped_seebeck_coefficient_microvolt_per_K": {"300 K": -353, "600 K": -206, "900 K": -160}, "undoped_seebeck_coefficient_with_scattering_by_density_of_states_microvolt_per_K": {"300 K": -452, "600 K": -243, "900 K": -174}, "undoped_seebeck_coefficient_by_axis_microvolt_per_K": {"best conducting": {"300 K": -383, "600 K": -216, "900 K": -162}, "second": {"300 K": -386, "600 K": -252, "900 K": -205}, "third": {"300 K": 410, "600 K": 362, "900 K": 297}}, "undoped_conductivity_over_relaxation_time_1e18_per_ohm_m_s": {"300 K": 0.045, "600 K": 1.3, "900 K": 4.9}, "undoped_conductivity_over_relaxation_time_by_axis_1e18_per_ohm_m_s": {"best conducting": {"300 K": 0.09, "600 K": 2.5, "900 K": 8.9}, "second": {"300 K": 0.039, "600 K": 1.3, "900 K": 5.4}, "third": {"300 K": 0.0052, "600 K": 0.15, "900 K": 0.56}}, "undoped_carriers_of_each_sign_per_cm3": {"300 K": 2.3e+17, "600 K": 8.4e+18, "900 K": 3.9e+19}, "fermi_level_above_the_conduction_band_bottom_eV": {"300 K": [-0.06, 0.01, 0.13, 0.49], "600 K": [-0.06, -0.03, 0.11, 0.49], "900 K": [-0.02, -0.01, 0.09, 0.47]}, "conductivity_mass_in_electron_masses": {"300 K": [0.17, 0.17, 0.22, 0.43], "600 K": [0.21, 0.21, 0.24, 0.43], "900 K": [0.25, 0.25, 0.27, 0.44]}, "seebeck_mass_in_electron_masses": {"300 K": [0.46, 0.46, 0.55, 0.64], "600 K": [0.5, 0.5, 0.54, 0.67], "900 K": [0.54, 0.54, 0.55, 0.68]}, "highest_power_factor_over_relaxation_time_1e10_W_per_m_K2_s": {"300 K": 7.3, "600 K": 20, "900 K": 31}, "doping_at_that_power_factor_per_cm3": {"300 K": 2e+19, "600 K": 9e+19, "900 K": 2e+20}, "seebeck_coefficient_at_that_power_factor_microvolt_per_K": {"300 K": -151, "600 K": -136, "900 K": -132}, "gap_of_these_bands_eV": 0.24}, "structure": {"cell": {"a": 17.618, "b": 4.066, "c": 8.15, "beta": 105.84}, "sites": [["Bi", "4i", 0.1827, 0, 0.1146], ["Bi", "4i", 0.4844, 0, 0.7229], ["Se", "2a", 0, 0, 0], ["S", "2c", 0, 0, 0.5], ["S", "4i", 0.3377, 0, 0.1353], ["S", "4i", 0.3327, 0, 0.6524]], "relaxed_in": "r²SCAN+rVV10", "starting_structure": "a calculated one from the Alexandria database"}, "ground_state": {"method": "r²SCAN+rVV10", "program": "dft", "energy_above_hull_meV_per_atom": 102, "magnetic_order": "none"}, "notes_on_the_results": {"notes": ["The undoped crystal's own electrons and holes change the coefficient by 10 μV/K or more up to 10¹⁸ per cm³ at 300 K, up to 10¹⁹ at 600 K and up to 10²⁰ at 900 K, and the second set's often at heavier doping and lower temperature too. Those values hang on the gap, and on giving electrons and holes the same relaxation time. r²SCAN usually makes a gap too narrow. HSE06 gives these bands a gap of 0.44 eV.", "The bands have a gap of 0.24 eV, against a gap of 0.74 eV without spin–orbit coupling.", "Within 0.3 eV of their bottom, the conduction bands have minima at Γ (one valley), at the zone-boundary point k = (1, 0, 0) (one valley, 0.01 eV higher) and at the zone-boundary point k = (0.5, 0.5, 0) (2 valleys, 0.10 eV higher). Here k is in the reciprocal axes of the conventional cell. Valleys with a barrier of under 15 meV between them count as one. Where two bands cross, the interpolation can make the crossing look like a valley.", "The sums count the calculated bands' states within 1.2 eV of the band edges, with BoltzTraP2's limit on the Fermi function's argument (fd._FD_XMAX) set to 60. For the second set, our script finds the mean squared velocity at each energy in bins of 0.005 meV, on up to eight randomly shifted k-meshes.", "BoltzTraP2 interpolated the bands from 1,277 k-points that symmetry leaves distinct, and misses further points near the edges by about 1 meV. The crystal's lattice planes lie up to 8.5 Å apart, so each k-point near a band edge was put on a line of 16 across the zone, at right angles to those planes. As a check, the sums were repeated with lines of half as many, and with a Fourier series that is smoother from one line to the next, and on a coarser mesh of the interpolated bands, each time with other random shifts. That changes the given tables of Seebeck coefficients and conductivities by 3% or less, with a coefficient's size taken as at least 86 μV/K and at most 500.", "The values without an axis are for grains of all orientations side by side. In so low a symmetry the axes are the conductivity's principal ones, which are found anew at each doping and temperature. It can conduct under 5% as well along the third as it does at best, so the coefficient there is of little use, and a few carriers of the other sign can set it."]}, "run_times": {"this_property": ["r²SCAN single point, 2 runs (10 atoms): 6 s (36 k-points) and 20 s (160 k-points) on 4 vCPUs (Intel Xeon).", "r²SCAN single point with band energies, 3 runs (10 atoms, 96 k-points): from 10 s (bands at 15 k-points) to 59 s (bands at 157 k-points) on 4 vCPUs (Intel Xeon), summing to 97 s.", "r²SCAN+SOC single point with band energies, 4 runs (10 atoms, 80 k-points): from 27 s (bands at 50 k-points) to 88 s (bands at 253 k-points) on 16 vCPUs (AMD EPYC), summing to 3.9 min.", "r²SCAN+SOC single point with band energies, 3 runs (10 atoms, 80 k-points): from 54 s (bands at 191 k-points) to 1.9 min (bands at 192 k-points) on 16 vCPUs (Intel Xeon), summing to 3.8 min.", "BoltzTraP2, band interpolation and Boltzmann transport, 4 runs (10 atoms, 9 bands): from 38 s to 83 s (both of those: 1,277 irreducible k-points) on 4 vCPUs (AMD EPYC), summing to 4.1 min.", "BoltzTraP2, band interpolation and search for valleys (10 atoms, 9 bands, 709 irreducible k-points): 23 s on 4 vCPUs (AMD EPYC).", "Together these used 2.5 vCPU-hours."]}}